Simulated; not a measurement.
{"step": "Ru(dmpd)2* → Ru(dmpd)* + dmpd*", "covered_by": "O*, 8 in the cell, or 5.0 a nm²", "abbreviations": {"dmpd": "2,4-dimethylpentadienyl, C7H11"}, "face": "Ru(0001)", "about": "Part of a network of reactions for the thermal atomic layer deposition of Ru on itself. The slab was cut from the crystal at rev-vdW-DF2's lattice (a = 2.711, c = 4.276 Å), and is 6.4 Å thick, with its lowest 50% of atoms held. In rev-vdW-DF2's tests of this slab with Cl, CO and an adatom, a finer k-mesh than the energies' moved an energy of adsorption by up to 0.01 eV (0.5%), a wider cell (where the site was the same) by 0.01 eV (0.6%), and more held layers by 0.07 eV (3.3%), where the percentages are of those energies' mean size.", "method": "Plane-wave PAW DFT in our DFT code. rev-vdW-DF2 made the structures and vibrations, from starts that learned potentials proposed, and r²SCAN+rVV10, optB88-vdW and RPBE are single points on those structures. optB88-vdW is close kin to rev-vdW-DF2, so their agreement shows little. RPBE has no dispersion, so it binds large fragments too weakly, to the slab and to each other. A star marks what is adsorbed. Energies are electronic, with no zero-point energy unless they say so. PET-MAD ran with D3 dispersion. The slab is Ru100, with its lowest 50 atoms held, in a cell of 1.59 nm² by 27.5 Å, with a dipole correction. Its k-mesh is 2×2 shifted for structures and 3×3 shifted for energies, which are extrapolated from a Gaussian smearing of 0.2 eV. Each energy had a search for lower electronic states. rev-vdW-DF2's also tested for a magnet, and the other methods have spin only where it found one. In a bond or a structure the slab's atoms are marked (s) and the layer's (l), and z is from the slab's highest atom under the layer alone. Atoms count as bonded within 1.22 times the sum of their covalent radii plus 0.1 Å, and hollows of different stacking aren't told apart. Wavenumbers are with the slab held still, so by the reduced mass the stretch of a bond to one of its atoms is too low, by up to about half where that atom is much the lighter. The layer is held still too, so the stretch of a heavy atom's bond to one of its light atoms can be several times too low. The layer's copies are spectators, and whatever the equation names is added to them. Every structure has that same count, which stay whole on the slab but are arranged anew, and its energy is taken against the layer alone, as its own search arranged it, which needn't be the lowest way. What is added can squeeze the spectators into the rest of a small cell, which can cost more than on a wide face at this coverage. Only a metal atom that is added, bare or in a complex, may bond to spectators, and not if one of its ligands is their like. Any other bond to one counts as another species, and so as another step. Whether such a layer would form, or last at a process's temperature, isn't tested here. Each reactant and product is at its lowest found, in a cell of its own with the whole layer. But Ru(dmpd)2* was sought by landing the free molecule, so a lower form may lie behind a barrier. A path may pass through such a form, and the values still count from the given one.", "the_layer_alone_in_rev-vdW-DF2": {"copies_by_their_bonds": {"O to 3 Ru": 8}}, "search": "The learned potential PET-MAD began 32 scans, tried tops in 96 further arrangements of the spectators, and refined the lowest. A further search put DFT's top on the clean face among the spectators. Another search began from a low pose of Ru(dmpd)2* that DFT had relaxed. DFT tried only the lowest few paths, and a lower one may exist. Moves between sites, of the spectators too, are taken to be faster than the step.", "known_errors": ["Against 15 barriers of small molecules on Ru, Rh, Ir and NiAl, derived from measurements (three are those of functionals that match molecular beams, one of them RPBE), the mean absolute error was 0.41 eV (46% of the mean size) in rev-vdW-DF2, 0.50 (55%) in r²SCAN+rVV10, 0.35 (39%) in optB88-vdW and 0.16 (18%) in RPBE. On average rev-vdW-DF2 put the 7 from the gas 0.56 eV (77%) too low, the 5 splittings on the surface 0.29 eV (31%) too low and the 3 recombinations 0.28 eV (22%) too high. In rev-vdW-DF2, 29 differences between them of over 0.2 eV (0.87 on average) were 58% off, and 86% had the right sign. So rev-vdW-DF2 missed our pass mark (0.2 eV and 25%, with differences under 50% off and 85% right in sign). RPBE met it. Trends between faces are barely tested. No measured case had a halogen, a precursor or a large ligand, or was on Mo or a silicide.", "In all 26 whole reactions that were checked against tabulated enthalpies (of metal halides, carbonyls and RuO₄), all four methods put the way from the gaseous precursor to the film too far uphill, by a mean 1.6 to 1.9 eV a molecule (47% to 57% of the mean size). Their spread doesn't show this error, and how it's shared among the steps is unknown.", "That check is of clean faces. Among spectators only two values were checked, water's binding among O on Ru and CO's barrier to burning among O on Rh (with 0.44 of a layer, against the measured 0.5), and the mean absolute error was 0.18 eV (20% of the mean size) in rev-vdW-DF2, 0.33 (37%) in r²SCAN+rVV10, 0.18 (21%) in optB88-vdW and 0.27 (30%) in RPBE. These are too few for a pass.", "A lower arrangement may exist. A fragment that is no step's reactant has seldom had such a start.", "Of 161 random states and tops on covered faces, a search twice as long from another seed found one lower by over 0.1 eV for 29 (18%), by 1.12 eV at most, and only a higher one for 25. It found one for 1 of the 2 that had none.", "In 14 random cases with no spin in the narrower cells, VASP's r²SCAN+rVV10 gave the saddles' heights over their two ends within 0.008 eV of this program's on average (1.0% of their mean size), and 0.04 eV at worst."], "outcome": "The top is a saddle that was converged on DFT's forces, with a negative curvature along its mode. DFT relaxations from its two sides gave the structures before and after it. Those could stop at 0.05 eV/Å, so either may be a shelf and no true minimum. It's the highest point of a path of several stages, not all of which DFT followed. The reactants are still whole on both sides of this saddle, so it only changes how they're bound. A further search went on from there towards the products, and its top lies 0.14 eV lower in rev-vdW-DF2.", "top_above_the_reactants_eV": {"covered": {"rev-vdW-DF2": 0.6, "r²SCAN+rVV10": 0.59, "optB88-vdW": 0.63, "RPBE": 1.01, "range": "0.42 eV, 59% of their mean size (0.04 eV without RPBE)"}}, "top_above_the_free_molecule_eV": {"covered": {"rev-vdW-DF2": -0.68, "r²SCAN+rVV10": -1.15, "optB88-vdW": -0.66, "RPBE": 2.33, "range": "3.48 eV, 289% of their mean size (0.49 eV without RPBE)", "signs": "differ, but only by RPBE's"}}, "rates": {"about": "By transition-state theory, at kT/h over the highest in free energy of the top and the two sides, with no tunnelling, diffusion or count of equivalent paths. Where two fragments meet, a constant is per site, and is to be multiplied by both coverages. The adsorbate's atoms vibrate harmonically on a rigid slab, with imaginary modes and those under 50 cm⁻¹ raised to that, which understates the entropy of what is loosely bound. They leave out the layer's own vibrations and the entropy of its arrangements. The products apart have no energy here, so no rise to them is counted.", "°C": [200, 300, 400], "forward": {"rev-vdW-DF2_zero_point_change_to_the_top_eV": -0.1, "rev-vdW-DF2_prefactor_over_the_top_at_300_°C_per_s": "2.4e+12", "log10_rate_constant_per_s": {"rev-vdW-DF2": [7.1, 8.0, 8.7], "r²SCAN+rVV10": [7.2, 8.1, 8.7], "optB88-vdW": [6.8, 7.8, 8.5], "RPBE": [2.7, 4.4, 5.6], "range": [4.5, 3.7, 3.1], "range_without_RPBE": [0.4, 0.3, 0.2]}}, "from_the_gas": {"about": "Of an ideal gas that is trapped at every collision, and then either leaves or takes this step, on 15 sites a nm². It assumes a free way to where the path begins, which may be a ready hole in the layer, so the real chance may be orders of magnitude lower.", "collisions_per_site_and_s_at_10_Pa": [4700.0, 4300.0, 4000.0], "log10_chance_per_collision_if_the_way_in_is_free": {"rev-vdW-DF2": [0.0, 0.0, -0.1], "r²SCAN+rVV10": [0.0, 0.0, 0.0], "optB88-vdW": [0.0, 0.0, -0.1], "RPBE": [-28.8, -24.7, -21.8], "range": [28.8, 24.7, 21.8], "range_without_RPBE": [0.0, 0.0, 0.1]}}}, "in_rev-vdW-DF2": {"apart": {"Ru(dmpd)2*": "C to 1 Ru (×2); C to 3 Ru"}, "along_the_path": {"before": {"eV_against_the_top_on_the_structures_mesh": -0.59, "parting_Ru1–C23_Å": 2.25, "bonded": "C to 1 Ru (×2); C to 3 Ru"}, "top": {"eV_against_the_top_on_the_structures_mesh": 0.0, "parting_Ru1–C23_Å": 2.23, "bonded": "C to 1 Ru (×2); C to 3 Ru; H to 1 Ru"}, "after": {"eV_against_the_top_on_the_structures_mesh": -0.36, "parting_Ru1–C23_Å": 2.19, "bonded": "Ru to 2 Ru; C to 1 Ru (×3); C to 3 Ru; H to 1 Ru"}}, "at_the_top": {"bonds_to_the_slab_Å": {"C20–Ru(s)": [2.13], "C30–Ru(s)": [2.24], "C31–Ru(s)": [2.17, 2.2, 2.33], "H33–Ru(s)": [1.91]}, "own_bonds_Å": {"Ru1–C2": 2.16, "Ru1–C5": 2.19, "C2–C5": 1.43, "C5–C6": 1.51, "Ru1–C10": 2.24, "C5–C10": 1.43, "Ru1–C12": 2.21, "C10–C12": 1.42, "Ru1–C13": 2.11, "C12–C13": 1.45, "C12–C16": 1.5, "Ru1–C20": 2.28, "Ru1–H21": 1.78, "C20–H21": 1.21, "Ru1–C23": 2.23, "C20–C23": 1.48, "C23–C24": 1.52, "C23–C28": 1.41, "C28–C30": 1.44, "C30–C31": 1.47, "C31–H32": 1.18, "C31–H33": 1.17, "C30–C34": 1.52}, "bader_charge_e": -0.05, "bader_charges_e": {"Ru1": 0.61, "C2": -0.11, "C5": -0.07, "C6": 0.02, "C10": -0.1, "C12": -0.05, "C13": -0.1, "C16": 0.02, "C20": -0.26, "C23": -0.07, "C24": 0.04, "C28": -0.03, "C30": -0.06, "C31": -0.34, "C34": 0.01}, "work_function_eV": {"the_layer_alone": 5.69, "with_it": 4.2}, "wavenumbers_cm-1": "150i 38 51 66 72 97 117 119 133 157 166 184 196 199 207 220 239 262 269 288 297 326 352 361 370 386 403 417 430 434 451 470 499 513 540 549 583 618 662 761 806 814 843 851 855 868 924 932 934 958 964 974 977 994 996 997 1001 1005 1015 1028 1046 1093 1107 1137 1182 1188 1208 1267 1301 1339 1341 1343 1346 1356 1359 1368 1388 1407 1410 1413 1426 1430 1434 1435 1442 1474 1483 1486 1624 1889 2118 2289 2749 2864 2882 2883 2898 2929 2956 2960 2990 2995 2998 3010 3017 3018 3032 3037 3043 3071 3100", "to_the_nearest_spectators_Å": ["H21–O(l) 2.06", "H11–O(l) 2.29", "H37–O(l) 2.62"]}}, "notes": ["The clean face's top is no saddle.", "The two faces' tops are bound in unlike ways, so their difference includes a change of path.", "In RPBE the reactant lies above the free molecule at this structure, so barriers and rates from that state mean little there."], "doubts": ["The barrier to getting through the layer from the gas has no estimate here, and may be what limits this step."], "run_times": ["a search for a fragment's layers with the learned potential PET-MAD (137 atoms): 3,325 s on 16 vCPUs (AMD EPYC).", "anneals by molecular dynamics, and relaxations with a learned potential, and not DFT (108 atoms): 91 s on one shared H100.", "relaxations with a learned potential, and not DFT (108 atoms): 1 s on one shared H100.", "rev-vdW-DF2 relaxation of a slab in our DFT code, 4 runs (108 atoms): 76 to 169 s each on 16 vCPUs (AMD EPYC).", "rev-vdW-DF2 single point on a slab in our DFT code, with a search for lower electronic states, 4 runs (108 to 145 atoms): 48 to 1,723 s each on 16 vCPUs (AMD EPYC, Intel Xeon).", "a search for a fragment's poses with the learned potential PET-MAD (137 atoms): 585 s on 16 vCPUs (AMD EPYC).", "a search for a step's saddles with the learned potential PET-MAD, 6 runs (137 to 145 atoms): 2,285 to 3,731 s each on 16 vCPUs (AMD EPYC, Intel Xeon).", "a search for a fragment's poses among spectators with the learned potential PET-MAD (145 atoms): 699 s on 16 vCPUs (Intel Xeon).", "rev-vdW-DF2 search for a saddle and its ends in our DFT code, with the learned potential PET-MAD choosing the steps, 5 runs (145 atoms): 5,114 to 21,049 s each on 16 vCPUs (Intel Xeon).", "r²SCAN+rVV10 single point on a slab in our DFT code, with a search for lower electronic states, 2 runs (108 to 145 atoms): 284 to 673 s each on 16 vCPUs (AMD EPYC, Intel Xeon).", "optB88-vdW single point on a slab in our DFT code, with a search for lower electronic states, 2 runs (108 to 145 atoms): 93 to 190 s each on 16 vCPUs (AMD EPYC, Intel Xeon).", "RPBE single point on a slab in our DFT code, with a search for lower electronic states, 2 runs (108 to 145 atoms): 75 to 161 s each on 16 vCPUs (AMD EPYC, Intel Xeon).", "rev-vdW-DF2 relaxation of a held top in our DFT code, with the learned potential PET-MAD choosing the steps (145 atoms): 533 s on 16 vCPUs (Intel Xeon).", "rev-vdW-DF2 force constants of an adsorbate by finite differences in our DFT code, 7 runs (145 atoms): 1,781 to 3,055 s each on 16 vCPUs (Intel Xeon)."]}